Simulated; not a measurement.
{"formula": "CaSeO3", "space_group": "Pnma", "property": "refractive index and optical absorption", "method": {"name": "r²SCAN by independent particles, moved to HSE06's gap, without excitons, local fields, phonons or spin–orbit coupling", "program": "dft", "known_error": "In our tests on 54 crystals with direct gaps over 1.2 eV, it missed the refractive index measured below the gap by 3% on average, while Abbe numbers were about a quarter too high, and absorption near the edge was often only half the measured."}, "notes": ["Local fields, which are strong in a molecule or a molecular ion, would lower the index most along its bonds, and can halve the birefringence.", "Coordinates of k are in the reciprocal axes of the conventional cell.", "The remaining notes are on the crystal's structure and ground state.", "The gap in r²SCAN is typically 20 to 30% too narrow, by our tests."], "caution": "The crystal's structure or ground state is in some doubt; see the notes after the results.", "structure": {"cell": {"a": 6.44, "b": 8.346, "c": 5.362}, "sites": [["Ca", "4a", 0, 0, 0], ["Se", "4c", 0.0287, 0.25, 0.4834], ["O", "4c", 0.0794, 0.25, 0.796], ["O", "8d", 0.1724, 0.0923, 0.3731]], "relaxed_in": "r²SCAN", "starting_structure": "a calculated one from the Alexandria database"}, "values": {"refractive_index_at_long_wavelengths": 1.82, "electronic_permittivity": 3.32, "refractive_index_at_589_nm": 1.85, "refractive_index_at_589_nm_by_polarisation": {"along a": 1.75, "along b": 1.9, "along c": 1.9}, "birefringence_at_long_wavelengths": 0.144, "birefringence_at_589_nm": 0.154, "abbe_number": 41, "onset_of_direct_absorption_at_1_per_μm_eV": 5.96, "onset_above_band_gap_eV": 0.31, "onset_of_direct_absorption_at_10_per_μm_eV": 6.11, "direct_absorption_at_589_nm_per_μm": 0, "efficiency_of_an_ideal_solar_cell_0.5_μm_thick_by_direct_absorption_percent": 0.0}, "ground_state": {"method": "r²SCAN", "program": "dft", "energy_above_hull_meV_per_atom": 22, "magnetic_order": "none"}, "notes_on_the_results": {"notes": ["Every transition is moved up by 0.98 eV, which makes the least direct gap 5.84 eV, as in HSE06. The band gap in HSE06 is 5.65 eV, and without phonons nothing is absorbed between the two.", "The transition across r²SCAN's least direct gap, at a point near k = (0, 0.22, 0), is forbidden or nearly so: its Kane energy 2|p|²/m is under 0.01 eV. The first transition at that point whose mean Kane energy is 1 eV or more lies 0.77 eV higher.", "The polarisations' onsets lie close together: their spread, from where one reaches 1 per μm to where all do, is 0.08 eV.", "Up to 13 eV, the mean ε₂, smoothed by 0.1 eV, has peaks of 4.4 at 9.0 eV and 4.9 at 11.9 eV.", "The onsets share the error of HSE06's gap. In our tests on crystals other than halides to which it gave 4 to 6 eV, HSE06 missed 14 measured band gaps by 0.4 eV on average, nearly always too narrow, and 28 edges of absorption by as much, either way.", "The remaining notes are on the crystal's structure and ground state.", "The crystal lies 22 meV per atom above another structure of this formula, one from the Materials Project in space group P2_1/c."]}, "run_times": {"this_property": ["HSE06 single point with band energies (20 atoms, 24 k-points, bands at 5 k-points): 25 s on 16 vCPUs (AMD EPYC).", "r²SCAN single point with independent-particle optics (20 atoms, 72 k-points, 36-point k-mesh for the optics, 170 bands, k·p interpolation between the k-points): 83 s on 4 vCPUs (AMD EPYC).", "r²SCAN single point with independent-particle optics (20 atoms, 72 k-points, 1 k-point for the optics, 59 empty bands): 27 s on 4 vCPUs (AMD EPYC).", "Together these used 14 vCPU-minutes."]}}